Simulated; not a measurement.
{"material": "amorphous Sr₀.₇La₀.₃O₀.₇N₀.₃ on monolayer WS₂", "family": "amorphous insulators on monolayer channels", "design": {"channel": "WS2", "host": "Sr", "guest": "La", "share": 0.3, "nitrogen": 0.3}, "what": "one periodic stack of partly crystallised Sr₀.₇La₀.₃O₀.₇N₀.₃ and monolayer WS₂, with two interfaces", "formula": "La16Sr38W12H8N18O39S24", "method": "A stack is periodic, with one perfect trigonal prismatic sheet of 12 formula units between the two faces of a film of the insulator. The film was melted and quenched alone by the learned potential PET-MAD, with every mass set to 25 u, and four hydrogens on each face, which extra anions balance (two H₂O in an oxide). Restraints kept it within 21 Å, the anions apart, and each hydrogen on an anion near its face. That potential, with D3's dispersion, laid the sheet on the film and set the stack's height. Then r²SCAN+rVV10 relaxed its atoms for up to about eight steps at Γ, and r²SCAN at one other k-point lined up the sheet and the film's middle by the potentials at their atoms. The insulator's edges are medians over 6 cells of the glass alone, which PET-MAD quenched and r²SCAN relaxed. They are from PBE0 with 1/ε∞ of exact exchange, in one snapshot of PET-MAD's zero-point and 300 K vibrations. The sheet is cut from the 2H crystal, as r²SCAN+rVV10 relaxes that. Its edges are the free sheet's in HSE06, each moved as spin–orbit coupling moves r²SCAN's. The code is our DFT code, but for the crystal, the spin–orbit shifts and the glass's ε∞, which are VASP's.", "check_against_measurements": {"summary": "This method failed its check, against 20 barriers for holes by photoemission on MoS₂ and WS₂ of one or more layers. A change of insulator was 1.31 eV off (root mean square), where 0.5 was allowed and predicting no change gives 1.28. The values were 1.0 eV off, and the worst, one each of TiO₂ and ZnO, 2.5 eV. Three changes of channel on silica were 0.95 eV off, against 0.57. Six conduction edges by internal photoemission were from 0.4 eV too low to 1.4 eV too high. These figures are from before hydrogen was tethered to the anions in the melt. The channel's gap, which the barrier for electrons subtracts, is unchecked, as are the density, the permittivity and the bonds.", "properties": {}}, "caveats": ["The barriers rest on the dipoles of the film's faces, which the potential and the assumed amount of hydrogen set, and the standard errors leave that out. The potential feels no long-range field, and nothing keeps a film unpolarised. So a stack's barriers are for the film's middle, between faces whose own can differ by 2 eV. An insulator that is grown on a sheet may meet it quite differently, and its screening of the sheet's gap isn't included.", "A stack has a gap if r²SCAN gives it over 0.3 eV at its one k-point. The others are averaged in, and the mean is unsound if they are the majority.", "By our own rule, a cell is partly crystallised if its cations' strongest Bragg peak is over half a perfect crystal's. Glassy ones have 0.15 to 0.4 of it, and some lie between.", "The hybrid's gaps of these glasses can miss those of real films by about 2 eV either way. Silica's is 9.9 eV against a measured 8.9 (Afanas'ev and Stesmans, 2000).", "The quick quench leaves defects in some films, such as molecules of water, or silicon with under four anions."], "caution": "Some of these results are doubtful; see the notes after them.", "this_stack": {"electron_barrier_ev": null, "hole_barrier_ev": null, "r2scan_gap_at_one_k_point_ev": 0.034}, "mean_of_all_stacks": {"electron_barrier_ev": null, "hole_barrier_ev": null, "percent_with_a_gap": 0.0}, "partly_crystallised": true, "strongest_bragg_peak_of_the_cations": 0.824, "closest_pair_across_without_hydrogen": {"atoms": "S–O", "angstrom": 2.86}, "hydrogens_on_no_anion": 0, "oxygens_with_two_or_more_hydrogens": 0, "quench_ps": 15.6, "structure_from_learned_potential": {"lattice_angstrom": [[10.97, 0.0, 0.0], [-5.485, 9.5, 0.0], [0.0, 0.0, 27.673]], "sites_fractional": [["W", 0.1614, 0.6899, 0.0438], ["S", 0.8301, 0.357, 0.9878], ["S", 0.8277, 0.3557, 0.1016], ["W", 0.3312, 0.0256, 0.0438], ["S", 0.9937, 0.69, 0.9883], ["S", 0.9962, 0.6885, 0.1017], ["W", 0.1631, 0.1911, 0.0451], ["S", 0.8304, 0.8564, 0.9892], ["S", 0.8276, 0.8557, 0.1014], ["W", 0.3294, 0.5227, 0.044], ["S", 0.9964, 0.1899, 0.9878], ["S", 0.9954, 0.1893, 0.1012], ["W", 0.4975, 0.8568, 0.0428], ["S", 0.1596, 0.5207, 0.9889], ["S", 0.1634, 0.5239, 0.1002], ["W", 0.4953, 0.3558, 0.0441], ["S", 0.1608, 0.022, 0.9899], ["S", 0.1644, 0.0245, 0.1014], ["W", 0.6618, 0.6884, 0.0445], ["S", 0.3281, 0.3565, 0.9875], ["S", 0.3299, 0.3578, 0.1012], ["W", 0.8284, 0.0231, 0.0446], ["S", 0.4958, 0.688, 0.9868], ["S", 0.4948, 0.6901, 0.1003], ["W", 0.6624, 0.1892, 0.0439], ["S", 0.3284, 0.8565, 0.9864], ["S", 0.3311, 0.8596, 0.0977], ["W", 0.8284, 0.5224, 0.0449], ["S", 0.4965, 0.1906, 0.9868], ["S", 0.4968, 0.1903, 0.1006], ["W", 0.9953, 0.8551, 0.0458], ["S", 0.6626, 0.5227, 0.9879], ["S", 0.6605, 0.5214, 0.1008], ["W", 0.994, 0.3554, 0.0451], ["S", 0.664, 0.0234, 0.9869], ["S", 0.6615, 0.0225, 0.1002], ["O", 0.7132, 0.6129, 0.6535], ["O", 0.3707, 0.1191, 0.7939], ["Sr", 0.8533, 0.1822, 0.6952], ["Sr", 0.219, 0.531, 0.5333], ["Sr", 0.9865, 0.8872, 0.2061], ["O", 0.3712, 0.6013, 0.6859], ["O", 0.7178, 0.1201, 0.538], ["Sr", 0.8124, 0.6579, 0.8164], ["Sr", 0.914, 0.723, 0.3612], ["N", 0.7003, 0.9274, 0.6533], ["Sr", 0.1821, 0.1542, 0.7654], ["O", 0.0619, 0.2791, 0.5774], ["Sr", 0.5386, 0.3579, 0.6121], ["Sr", 0.0381, 0.5762, 0.8905], ["Sr", 0.326, 0.926, 0.8404], ["Sr", 0.5665, 0.0302, 0.3887], ["O", 0.3896, 0.4449, 0.5699], ["O", 0.1233, 0.2843, 0.2848], ["O", 0.005, 0.3965, 0.8298], ["O", 0.3879, 0.7812, 0.5739], ["La", 0.7605, 0.9773, 0.8191], ["O", 0.0796, 0.1244, 0.4702], ["N", 0.8375, 0.3017, 0.2633], ["La", 0.2153, 0.8625, 0.5323], ["Sr", 0.294, 0.727, 0.1906], ["Sr", 0.0122, 0.9368, 0.8923], ["Sr", 0.3006, 0.2308, 0.2995], ["O", 0.0595, 0.4531, 0.4651], ["Sr", 0.861, 0.6889, 0.5795], ["O", 0.7433, 0.7851, 0.3193], ["Sr", 0.5401, 0.0244, 0.6112], ["O", 0.3603, 0.9345, 0.6774], ["O", 0.6881, 0.7802, 0.7657], ["La", 0.2218, 0.2019, 0.5369], ["N", 0.0254, 0.0803, 0.6925], ["Sr", 0.1834, 0.5316, 0.7657], ["N", 0.8113, 0.6396, 0.2153], ["O", 0.0612, 0.7783, 0.8507], ["Sr", 0.5495, 0.861, 0.4999], ["O", 0.7295, 0.9542, 0.4335], ["N", 0.694, 0.4349, 0.7632], ["O", 0.1299, 0.5141, 0.2241], ["La", 0.6034, 0.2357, 0.2616], ["Sr", 0.5726, 0.715, 0.3846], ["La", 0.5527, 0.1912, 0.4989], ["La", 0.4542, 0.6589, 0.8518], ["O", 0.7488, 0.4604, 0.8758], ["O", 0.3717, 0.2787, 0.6847], ["O", 0.2559, 0.1586, 0.8891], ["O", 0.7055, 0.4445, 0.5391], ["La", 0.8317, 0.4904, 0.694], ["O", 0.7455, 0.4871, 0.3203], ["N", 0.1243, 0.9724, 0.3406], ["O", 0.6026, 0.0521, 0.8651], ["La", 0.5489, 0.5369, 0.4964], ["N", 0.7099, 0.2878, 0.6535], ["N", 0.0895, 0.6374, 0.3351], ["Sr", 0.8875, 0.5341, 0.4727], ["La", 0.6276, 0.576, 0.2701], ["Sr", 0.2377, 0.3698, 0.4176], ["Sr", 0.2316, 0.6984, 0.4182], ["O", 0.4672, 0.6634, 0.2303], ["N", 0.491, 0.9905, 0.2142], ["O", 0.1543, 0.8089, 0.2322], ["N", 0.435, 0.8128, 0.3353], ["N", 0.7239, 0.7858, 0.8716], ["La", 0.2665, 0.8826, 0.3076], ["La", 0.1459, 0.3248, 0.8701], ["Sr", 0.5338, 0.6879, 0.6122], ["Sr", 0.2132, 0.0339, 0.6467], ["N", 0.7217, 0.2875, 0.4295], ["Sr", 0.2316, 0.0401, 0.4218], ["La", 0.9909, 0.2607, 0.221], ["Sr", 0.5061, 0.8509, 0.7237], ["Sr", 0.9052, 0.3762, 0.3511], ["O", 0.4885, 0.3517, 0.2434], ["O", 0.9919, 0.2379, 0.3851], ["N", 0.3356, 0.4273, 0.8121], ["N", 0.4015, 0.608, 0.4623], ["O", 0.8817, 0.0182, 0.238], ["O", 0.4201, 0.4556, 0.3501], ["La", 0.9657, 0.5672, 0.2553], ["O", 0.374, 0.7594, 0.7984], ["O", 0.7265, 0.6185, 0.4317], ["O", 0.0374, 0.4506, 0.6938], ["O", 0.2517, 0.5625, 0.8902], ["N", 0.3957, 0.9597, 0.4651], ["Sr", 0.5132, 0.1727, 0.7239], ["Sr", 0.5114, 0.5081, 0.7301], ["N", 0.3718, 0.1151, 0.5664], ["Sr", 0.477, 0.3163, 0.8445], ["N", 0.0557, 0.6352, 0.5737], ["Sr", 0.6327, 0.8985, 0.2646], ["La", 0.8276, 0.8541, 0.6941], ["O", 0.6905, 0.0903, 0.7613], ["O", 0.9982, 0.0936, 0.8318], ["La", 0.89, 0.1989, 0.4574], ["O", 0.7078, 0.7699, 0.5382], ["O", 0.0624, 0.7926, 0.4592], ["N", 0.4786, 0.1608, 0.3367], ["O", 0.0491, 0.9513, 0.569], ["Sr", 0.8836, 0.8696, 0.47], ["Sr", 0.2162, 0.688, 0.6453], ["O", 0.4084, 0.2951, 0.4612], ["Sr", 0.9489, 0.0517, 0.3271], ["Sr", 0.8757, 0.3618, 0.5796], ["Sr", 0.2714, 0.5429, 0.2976], ["Sr", 0.8685, 0.0266, 0.5808], ["Sr", 0.1998, 0.3525, 0.6536], ["Sr", 0.7595, 0.2898, 0.8188], ["La", 0.5829, 0.3712, 0.3841], ["H", 0.4621, 0.6109, 0.2015], ["H", 0.5546, 0.0186, 0.1843], ["H", 0.4095, 0.0022, 0.202], ["H", 0.7757, 0.5882, 0.1831], ["H", 0.7341, 0.4749, 0.9093], ["H", 0.7126, 0.7618, 0.9077], ["H", 0.6143, 0.0519, 0.8997], ["H", 0.2847, 0.167, 0.9224]]}, "structure_after_r2scan": {"lattice_angstrom": [[10.97, 0.0, 0.0], [-5.485, 9.5, 0.0], [0.0, 0.0, 27.673]], "sites_fractional": [["W", 0.1487, 0.6997, 0.045], ["S", 0.8236, 0.3695, 0.988], ["S", 0.821, 0.3676, 0.1031], ["W", 0.3241, 0.0378, 0.0448], ["S", 0.9866, 0.7021, 0.9876], ["S", 0.9886, 0.7005, 0.1041], ["W", 0.1589, 0.2183, 0.0459], ["S", 0.8239, 0.8713, 0.9902], ["S", 0.8208, 0.8701, 0.1021], ["W", 0.3168, 0.526, 0.0446], ["S", 0.9873, 0.2042, 0.9874], ["S", 0.9859, 0.2027, 0.1031], ["W", 0.4965, 0.878, 0.0439], ["S", 0.152, 0.5345, 0.9896], ["S", 0.1546, 0.5352, 0.1016], ["W", 0.4863, 0.3681, 0.0451], ["S", 0.1514, 0.0387, 0.9924], ["S", 0.1553, 0.0407, 0.1012], ["W", 0.6548, 0.7028, 0.0452], ["S", 0.3253, 0.3708, 0.9858], ["S", 0.3265, 0.3722, 0.1043], ["W", 0.8217, 0.0396, 0.0452], ["S", 0.486, 0.701, 0.9886], ["S", 0.4846, 0.7021, 0.1001], ["W", 0.6587, 0.2024, 0.0449], ["S", 0.3209, 0.8684, 0.9881], ["S", 0.3232, 0.8706, 0.0988], ["W", 0.8268, 0.5365, 0.0459], ["S", 0.4904, 0.2039, 0.9881], ["S", 0.4905, 0.2035, 0.1015], ["W", 0.986, 0.8627, 0.0468], ["S", 0.6563, 0.5354, 0.9893], ["S", 0.6545, 0.5348, 0.1014], ["W", 0.986, 0.3667, 0.0457], ["S", 0.6603, 0.0402, 0.9867], ["S", 0.6581, 0.0388, 0.1024], ["O", 0.7129, 0.6072, 0.6539], ["O", 0.3671, 0.1134, 0.7921], ["Sr", 0.8514, 0.1746, 0.695], ["Sr", 0.2199, 0.5265, 0.5321], ["Sr", 0.0041, 0.8918, 0.2085], ["O", 0.3656, 0.5937, 0.686], ["O", 0.7177, 0.1148, 0.5388], ["Sr", 0.8086, 0.6501, 0.816], ["Sr", 0.9225, 0.7231, 0.363], ["N", 0.6935, 0.9184, 0.6537], ["Sr", 0.1795, 0.1456, 0.7619], ["O", 0.0585, 0.2733, 0.5736], ["Sr", 0.5363, 0.3531, 0.6123], ["Sr", 0.0373, 0.5668, 0.8883], ["Sr", 0.3216, 0.92, 0.8382], ["Sr", 0.5783, 0.0331, 0.3896], ["O", 0.386, 0.4393, 0.57], ["O", 0.1342, 0.2863, 0.2861], ["O", 0.0051, 0.3914, 0.8277], ["O", 0.3869, 0.7741, 0.5737], ["La", 0.7519, 0.9632, 0.8198], ["O", 0.086, 0.1204, 0.467], ["N", 0.8473, 0.2961, 0.2664], ["La", 0.2152, 0.8576, 0.5304], ["Sr", 0.3041, 0.7299, 0.1914], ["Sr", 0.0099, 0.93, 0.8923], ["Sr", 0.3116, 0.2323, 0.2986], ["O", 0.0661, 0.4537, 0.4614], ["Sr", 0.8583, 0.6829, 0.5797], ["O", 0.7525, 0.7891, 0.3198], ["Sr", 0.5385, 0.0179, 0.6113], ["O", 0.354, 0.9253, 0.6761], ["O", 0.679, 0.7698, 0.7661], ["La", 0.2209, 0.1963, 0.535], ["N", 0.022, 0.0715, 0.6873], ["Sr", 0.1828, 0.524, 0.7624], ["N", 0.827, 0.6457, 0.215], ["O", 0.0583, 0.771, 0.8511], ["Sr", 0.5531, 0.8587, 0.5007], ["O", 0.7341, 0.9512, 0.4352], ["N", 0.6891, 0.4252, 0.763], ["O", 0.1394, 0.5171, 0.2249], ["La", 0.6148, 0.2373, 0.2642], ["Sr", 0.5813, 0.7176, 0.3854], ["La", 0.5573, 0.1896, 0.4995], ["La", 0.4481, 0.649, 0.8518], ["O", 0.7497, 0.4527, 0.8754], ["O", 0.3664, 0.2695, 0.6844], ["O", 0.2555, 0.1512, 0.8889], ["O", 0.7061, 0.4424, 0.5396], ["La", 0.8291, 0.4828, 0.694], ["O", 0.7549, 0.4886, 0.3202], ["N", 0.1327, 0.9712, 0.3369], ["O", 0.5938, 0.0455, 0.8641], ["La", 0.5504, 0.5325, 0.4967], ["N", 0.7057, 0.2813, 0.6535], ["N", 0.1007, 0.6374, 0.336], ["Sr", 0.8932, 0.5332, 0.4742], ["La", 0.6381, 0.5791, 0.2708], ["Sr", 0.24, 0.3669, 0.4163], ["Sr", 0.2326, 0.6928, 0.4194], ["O", 0.4753, 0.6627, 0.2303], ["N", 0.4974, 0.9921, 0.2165], ["O", 0.1686, 0.8116, 0.2342], ["N", 0.4492, 0.8175, 0.332], ["N", 0.7219, 0.776, 0.8741], ["La", 0.2789, 0.884, 0.31], ["La", 0.1436, 0.3137, 0.8668], ["Sr", 0.5304, 0.6804, 0.6121], ["Sr", 0.2118, 0.0278, 0.6443], ["N", 0.7275, 0.2867, 0.4318], ["Sr", 0.2385, 0.0367, 0.421], ["La", 0.0039, 0.2637, 0.222], ["Sr", 0.5009, 0.8426, 0.7239], ["Sr", 0.9118, 0.3773, 0.3544], ["O", 0.5006, 0.3546, 0.2436], ["O", 0.9909, 0.2304, 0.3853], ["N", 0.3315, 0.4195, 0.8108], ["N", 0.4051, 0.6054, 0.4612], ["O", 0.8954, 0.0209, 0.2369], ["O", 0.4302, 0.4588, 0.3487], ["La", 0.9763, 0.5686, 0.2572], ["O", 0.3666, 0.7485, 0.7988], ["O", 0.7301, 0.6179, 0.4315], ["O", 0.0345, 0.4422, 0.6898], ["O", 0.2483, 0.5455, 0.8928], ["N", 0.3985, 0.9541, 0.4624], ["Sr", 0.5101, 0.1655, 0.7225], ["Sr", 0.5081, 0.5009, 0.7295], ["N", 0.3749, 0.1118, 0.5655], ["Sr", 0.4763, 0.3089, 0.8424], ["N", 0.055, 0.6301, 0.5689], ["Sr", 0.6473, 0.9017, 0.2617], ["La", 0.8216, 0.8469, 0.6943], ["O", 0.6891, 0.0798, 0.7612], ["O", 0.992, 0.0785, 0.8296], ["La", 0.8978, 0.1958, 0.4592], ["O", 0.7067, 0.7639, 0.5391], ["O", 0.0648, 0.7897, 0.4546], ["N", 0.4875, 0.1621, 0.3375], ["O", 0.0463, 0.9442, 0.5636], ["Sr", 0.8888, 0.8669, 0.4724], ["Sr", 0.2144, 0.6811, 0.643], ["O", 0.4118, 0.2918, 0.4598], ["Sr", 0.9549, 0.0537, 0.326], ["Sr", 0.8747, 0.3559, 0.5802], ["Sr", 0.2804, 0.5442, 0.2982], ["Sr", 0.8682, 0.0208, 0.5824], ["Sr", 0.1976, 0.3458, 0.6505], ["Sr", 0.7574, 0.2807, 0.8172], ["La", 0.5886, 0.3742, 0.3852], ["H", 0.4653, 0.6031, 0.2031], ["H", 0.5624, 0.0326, 0.1871], ["H", 0.4127, 0.0021, 0.2067], ["H", 0.7797, 0.5835, 0.1855], ["H", 0.7337, 0.4674, 0.9086], ["H", 0.7049, 0.7378, 0.9088], ["H", 0.606, 0.0487, 0.8988], ["H", 0.2871, 0.1609, 0.922]]}, "definitions": "The barrier for holes is the channel's valence edge less the insulator's, and that for electrons is the insulator's conduction edge less the channel's. By our own rule, the glass's valence edge passes over one filled level for every 20 anions, which in oxides usually puts it 0.2 to 0.7 eV under the highest, and with nitrogen can put it further. Its conduction edge passes over up to as many empty levels that are spread over fewer than ten atoms.", "notes_on_the_results": {"caveats": ["Half or more of this design's stacks partly crystallised, so its mean barriers aren't those of a wholly amorphous insulator."], "why_null": "Most of this design's stacks have no gap, so charge can cross their interfaces and pin the line-up. The mean barriers are left null, as are those of each stack with no gap."}, "run_times": ["r²SCAN and HSE06 on the channel in our DFT code, 2 runs (3 to 12 atoms): 22 to 28 s each on 16 vCPUs (AMD EPYC, Intel Xeon).", "melt, quench and vibrations of the glass with PET-MAD, 6 runs (100 atoms): 1,282 to 2,159 s each on 4 vCPUs (AMD EPYC).", "r²SCAN relaxation of the glass in our DFT code, 6 runs (100 atoms): 199 to 1,052 s each on 16 vCPUs (AMD EPYC, Intel Xeon).", "levels of the glass in our DFT code, once with HSE06 and twice with dielectric-dependent PBE0, 6 runs (100 atoms): 358 to 987 s each on 16 vCPUs (AMD EPYC, Intel Xeon).", "melt and quench of the film with PET-MAD, 16 runs (119 atoms): 1,651 to 2,405 s each on 4 vCPUs (AMD EPYC).", "relaxation of the sheet on the film with PET-MAD and D3, 16 runs (155 atoms): 292 to 1,172 s each on 4 vCPUs (AMD EPYC).", "r²SCAN+rVV10 relaxation of the stack in our DFT code, 16 runs (155 atoms): 101 to 219 s each on 16 vCPUs (AMD EPYC, Intel Xeon)."]}